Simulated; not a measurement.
{"formula": "Y5SnS4", "space_group": "I4/m", "property": "orbital make-up of the electronic states", "method": {"name": "r²SCAN, with Löwdin's projections of the states", "program": "our DFT code", "known_error": "In our tests on 61 crystals, our DFT code and VASP agreed within 0.05 eV on a centre and 1 point on a share nine times in ten, but another choice of orbitals often changes a share by 10 to 60% of itself, and typically moves a centre by 0.1 eV, or by 0.3 for an early metal's d and 0.7 for a metal's p."}, "notes": ["Our DFT code projects the states on free atoms' orbitals, made orthogonal by Löwdin's method, and our own script averages over energy, so counts and shares are approximate.", "A shell's centre is the mean energy of the middle 80% of its filled states, over all its element's atoms, and its marks are the means around their 10% and 90% points. Its count includes its share of the bonds, so a formally empty shell has one too.", "Energies are from the Fermi level, and states are counted down to −17 eV. A shell may have gaps between its marks, so its centre is a mean and needn't be a level. Weight in a distant band can pull a mark far out, and the centre too.", "Densities of states are of both spins, and are converged to about 5%, except beside narrow peaks and in dips. Those at the Fermi level are averaged over about 0.1 eV, so beside a steep edge they take in its tail.", "The rest of the states lies in shells that aren't named, such as most elements' outer s, or in no orbital, as between the atoms. Most metals' empty p shells aren't projected on, so their neighbours' counts and shares take in part of that weight.", "The d shell of Y is wide enough to take in part of the neighbours' states, so its weight in the filled states and at the Fermi level can be too high.", "These states are calculated without spin–orbit coupling, which would split Sn 5p."], "structure": {"cell": {"a": 8.984, "c": 5.707}, "sites": [["Y", "2a", 0, 0, 0], ["Y", "8h", 0.1899, 0.396, 0], ["Sn", "2b", 0, 0, 0.5], ["S", "8h", 0.1033, 0.6985, 0]], "relaxed_in": "r²SCAN", "starting_structure": "a calculated one from the Alexandria database"}, "values": {"filled_shells": {"Y 4d": {"electrons_per_atom": 2.1, "centre_eV": null, "lower_mark_eV": null, "upper_mark_eV": -0.4}, "Sn 5s": {"electrons_per_atom": 1.3, "centre_eV": -7.96, "lower_mark_eV": -8.4, "upper_mark_eV": -6.0}, "Sn 5p": {"electrons_per_atom": 3.2, "centre_eV": -2.15, "lower_mark_eV": -4.1, "upper_mark_eV": -1.4}, "S 3p": {"electrons_per_atom": 4.7, "centre_eV": -5.32, "lower_mark_eV": -6.2, "upper_mark_eV": -4.5}}, "states_at_the_fermi_level_per_eV_per_atom": 0.35, "mean_states_per_eV_per_atom_in_ranges_from_the_fermi_level": {"−1.5 to 0 eV": 0.2, "−0.3 to 0 eV": 0.33, "0 to 0.3 eV": 0.42, "0 to 1.5 eV": 0.57}, "shares_at_the_fermi_level_percent": {"Y 4d": 80, "S 3p": 7, "Sn 5p": 6, "the rest": 7}, "states_at_the_fermi_level_per_eV_per_atom_of_its_element": {"Y 4d": 0.57, "Sn 5s": 0.006, "Sn 5p": 0.2, "S 3p": 0.063}}, "ground_state": {"method": "r²SCAN", "program": "our DFT code", "energy_above_hull_meV_per_atom": 49, "magnetic_order": "none"}, "notes_on_the_results": {"notes": ["Part of Y 4d lies far down, among the s bands, which pull its lower mark down to −10.2 eV, and can pull its centre too, which comes out at −3.75 eV, so neither is given as a value.", "Within 1.5 eV of the Fermi level the density of states, per eV and atom and averaged over about 0.1 eV, is highest (0.77) at the upper end of that range. Within 1.5 eV of the Fermi level it is lowest (0.077) at −1.45 eV."]}, "run_times": {"this_property": ["Our DFT code, r²SCAN single point with density of states (10 atoms, 8×8×8 k-mesh, 14×14×14 k-mesh for the density of states): 39 s on 16 vCPUs (Intel Xeon)."]}}